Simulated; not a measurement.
{"formula": "NaN3", "space_group": "R-3m", "property": "Bader charges", "method": {"name": "r²SCAN, with Bader's analysis of the density", "program": "our DFT code", "known_error": "In our tests on over 100 crystals, our DFT code's and VASP's mean charges of an element differed by 0.01 e in the median, and by about 0.3 e at most, in perchlorates, where our DFT code's match a calculation with all the electrons."}, "notes": ["Sites are numbered by element in the order of the structure's list, and are given only where an element's atoms differ by 0.05 e or more.", "A Bader charge is not an oxidation state: in a salt it's usually smaller, and in an alloy it also counts how the atoms share the space.", "Our own script averages the atoms' charges, and gives any maximum of the density on a bond between two like atoms of a non-metal or metalloid to those atoms.", "The remaining notes are on the crystal's structure and ground state.", "r²SCAN makes azides too stable beside N₂. So an azide can seem stable though the real one would release energy by giving off N₂.", "The gap in r²SCAN is typically 20 to 30% too narrow, by our tests."], "values": {"mean_charges_e": {"Na": 0.89, "N": -0.3}, "charges_of_unlike_sites_e": {"N1": -0.22, "N2": -0.33}, "mean_basin_volumes_Å3": {"Na": 8.7, "N": 16.2}}, "structure": {"cell": {"a": 3.61, "c": 15.251}, "sites": [["Na", "3a", 0, 0, 0], ["N", "3b", 0, 0, 0.5], ["N", "6c", 0, 0, 0.4231]], "relaxed_in": "r²SCAN", "starting_structure": "a measured one from the Crystallography Open Database"}, "ground_state": {"method": "r²SCAN", "program": "our DFT code", "energy_above_hull_meV_per_atom": 0, "magnetic_order": "none"}, "run_times": {"this_property": ["Our DFT code, r²SCAN single point with Bader charges (4 atoms, 700 k-points): 4 s on 4 vCPUs (AMD EPYC)."]}}